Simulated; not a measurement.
{"formula": "La3Au9Sn2", "space_group": "Immm", "property": "Bader charges", "method": {"name": "r²SCAN, with Bader's analysis of the density", "program": "our DFT code", "known_error": "In our tests on over 100 crystals, our DFT code's and VASP's mean charges of an element differed by 0.01 e in the median, and by about 0.3 e at most, in perchlorates, where our DFT code's match a calculation with all the electrons."}, "notes": ["Sites are numbered by element in the order of the structure's list, and are given only where an element's atoms differ by 0.05 e or more.", "A Bader charge is not an oxidation state: in a salt it's usually smaller, and in an alloy it also counts how the atoms share the space.", "Our own script averages the atoms' charges, and gives any maximum of the density on a bond between two like atoms of a non-metal or metalloid to those atoms.", "Electrons between the atoms, as in an electride, count as an atom's unless the density has a maximum there.", "The values leave out spin–orbit coupling."], "values": {"mean_charges_e": {"La": 1.71, "Au": -0.67, "Sn": 0.45}, "charges_of_unlike_sites_e": {"Au1": -0.57, "Au2": -0.64, "Au3": -0.73}, "mean_basin_volumes_Å3": {"La": 21.9, "Au": 23.3, "Sn": 20.4}}, "structure": {"cell": {"a": 4.563, "b": 10.177, "c": 13.619}, "sites": [["La", "2a", 0, 0, 0], ["La", "4i", 0, 0, 0.2945], ["Au", "2d", 0.5, 0, 0.5], ["Au", "8l", 0, 0.2878, 0.1389], ["Au", "8l", 0, 0.3672, 0.3415], ["Sn", "4h", 0, 0.1955, 0.5]], "relaxed_in": "r²SCAN", "starting_structure": "a calculated one from the Alexandria database"}, "ground_state": {"method": "r²SCAN", "program": "our DFT code", "energy_above_hull_meV_per_atom": 60, "magnetic_order": "none"}, "run_times": {"this_property": ["Our DFT code, r²SCAN single point with Bader charges (14 atoms, 288 k-points): 18 s on 16 vCPUs (Intel Xeon)."]}}